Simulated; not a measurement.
{"formula": "Rb3AcTa2O8", "space_group": "P-3m1", "property": "spin–orbit splittings at the band edges", "method": {"name": "r²SCAN with spin–orbit coupling", "program": "dft", "known_error": "In our tests on 11 semiconductors with no atom heavier than tellurium, r²SCAN's split-off energies were typically 5% under the measured ones (in Carrier and Wei, arXiv:cond-mat/0403409), while its gaps are usually too narrow, and its spin splittings have had only one test against measurement (Sakano et al., arXiv:1205.3005)."}, "notes": ["The bands, and so the gap, were made self-consistent with spin–orbit coupling, with no atom moved.", "The crystal has an inversion, which with time reversal keeps every level twofold, so no band's spins are split.", "The remaining notes are on the crystal's structure and ground state.", "In a wide-gap oxide of Ti, V, Nb, Ta, Mo or W, the gap in r²SCAN is typically 0 to 15% below the measured edge of absorption, by our tests."], "values": {"r²SCAN_gap_without_the_coupling_eV": 4.65, "r²SCAN_gap_with_the_coupling_eV": 4.65, "valence_top_at": "M", "conduction_bottom_at": "Γ", "valence_spin_splitting_meV": 0, "valence_spin_splitting_coefficient_α_eV_Å": 0, "conduction_spin_splitting_meV": 0, "conduction_spin_splitting_coefficient_α_eV_Å": 0}, "structure": {"cell": {"a": 6.428, "c": 8.084}, "sites": [["Rb", "1a", 0, 0, 0], ["Rb", "2d", "1/3", "2/3", 0.3184], ["Ac", "1b", 0, 0, 0.5], ["Ta", "2d", "1/3", "2/3", 0.7722], ["O", "2d", "1/3", "2/3", 0.995], ["O", "6i", 0.1766, 0.8234, 0.6882]], "relaxed_in": "r²SCAN", "starting_structure": "a guess, made by putting other elements into a known structure and scaling its cell"}, "ground_state": {"method": "r²SCAN", "program": "dft", "energy_above_hull_meV_per_atom": 36, "magnetic_order": "none"}, "notes_on_the_results": {"notes": ["Without the coupling, neither edge is a threefold level that lies clear of the other bands, so no split-off energy is given."]}, "run_times": {"this_property": ["r²SCAN+SOC single point with band energies (14 atoms, 36 k-points, with a search for the band edges over many further k-points): 3.5 min on 16 vCPUs (Intel Xeon)."]}}